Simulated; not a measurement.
{"formula": "LiRu3O8", "space_group": "P2_1/c", "property": "band gap", "method": {"name": "HSE06, without phonons or spin–orbit coupling", "program": "dft", "known_error": "In our one test on a magnet of a 4d or 5d metal HSE06's gap was about 2 eV wider than the measured one, and in 44 magnetic insulators of 3d metals it missed by 0.7 eV on average."}, "notes": ["Whether the gap is direct is judged in the zone of the magnetic cell, which is twice as large as the crystal's primitive cell and folds its bands.", "The remaining notes are on the crystal's structure and ground state.", "r²SCAN can choose the wrong magnetic order, or give one to a crystal that really has none."], "caution": "Some of these results are doubtful; see the notes after them.", "values": {"band_gap_eV": 1.42, "gap_type": "indirect", "least_direct_gap_eV": 1.56}, "structure": {"cell": {"a": 5.505, "b": 4.58, "c": 10.088, "beta": 95.94}, "sites": [["Li", "2a", 0, 0, 0], ["Ru", "2d", 0.5, 0, 0.5], ["Ru", "4e", 0.2383, 0.0056, 0.7554], ["O", "4e", 0.0104, 0.2107, 0.1797], ["O", "4e", 0.2391, 0.6733, 0.0833], ["O", "4e", 0.2854, 0.2109, 0.9166], ["O", "4e", 0.487, 0.7087, 0.8293]], "relaxed_in": "r²SCAN", "starting_structure": "a guess, made by putting other elements into another crystal's structure, and relaxing or resizing it with learned potentials"}, "ground_state": {"method": "r²SCAN", "program": "dft", "energy_above_hull_meV_per_atom": 0, "band_gap_eV": 0.32, "magnetic_order": "antiferromagnetic"}, "notes_on_the_results": {"notes": ["HSE06 can hold up moments and open a false gap in a compound of a 4d or 5d metal that is really a metal, as many ruthenates and molybdates are.", "The remaining notes are on the crystal's structure and ground state.", "The ground state leaves out spin–orbit coupling, which is strong on Ru, and can change or remove the moments, and with them the order and any gap."]}, "run_times": {"this_property": ["HSE06 single point with band energies (48 atoms, 18 k-points, bands at 12 k-points, spin-polarised): 4.0 min on 32 vCPUs (Intel Xeon)."]}}